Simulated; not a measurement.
{"material": "amorphous Sr₀.₉Hf₀.₁O₁.₁ on monolayer WS₂", "family": "amorphous insulators on monolayer channels", "design": {"channel": "WS2", "host": "Sr", "guest": "Hf", "share": 0.1, "nitrogen": 0}, "what": "one periodic stack of amorphous Sr₀.₉Hf₀.₁O₁.₁ and monolayer WS₂, with two interfaces", "formula": "Hf5Sr47W12H8O61S24", "method": "A stack is periodic, with one perfect trigonal prismatic sheet of 12 formula units between the two faces of a film of the insulator. The film was melted and quenched alone by the learned potential PET-MAD, with every mass set to 25 u, and four hydrogens on each face, which extra anions balance (two H₂O in an oxide). Restraints kept it within 21 Å, the anions apart, and each hydrogen on an anion near its face. That potential, with D3's dispersion, laid the sheet on the film and set the stack's height. Then r²SCAN+rVV10 relaxed its atoms for up to about eight steps at Γ, and r²SCAN at one other k-point lined up the sheet and the film's middle by the potentials at their atoms. The insulator's edges are medians over 6 cells of the glass alone, which PET-MAD quenched and r²SCAN relaxed. They are from PBE0 with 1/ε∞ of exact exchange, in one snapshot of PET-MAD's zero-point and 300 K vibrations. The sheet is cut from the 2H crystal, as r²SCAN+rVV10 relaxes that. Its edges are the free sheet's in HSE06, each moved as spin–orbit coupling moves r²SCAN's. The code is our DFT code, but for the crystal, the spin–orbit shifts and the glass's ε∞, which are VASP's.", "check_against_measurements": {"summary": "This method failed its check, against 20 barriers for holes by photoemission on MoS₂ and WS₂ of one or more layers. A change of insulator was 1.31 eV off (root mean square), where 0.5 was allowed and predicting no change gives 1.28. The values were 1.0 eV off, and the worst, one each of TiO₂ and ZnO, 2.5 eV. Three changes of channel on silica were 0.95 eV off, against 0.57. Six conduction edges by internal photoemission were from 0.4 eV too low to 1.4 eV too high. These figures are from before hydrogen was tethered to the anions in the melt. The channel's gap, which the barrier for electrons subtracts, is unchecked, as are the density, the permittivity and the bonds.", "properties": {}}, "caveats": ["The barriers rest on the dipoles of the film's faces, which the potential and the assumed amount of hydrogen set, and the standard errors leave that out. The potential feels no long-range field, and nothing keeps a film unpolarised. So a stack's barriers are for the film's middle, between faces whose own can differ by 2 eV. An insulator that is grown on a sheet may meet it quite differently, and its screening of the sheet's gap isn't included.", "A stack has a gap if r²SCAN gives it over 0.3 eV at its one k-point. The others are averaged in, and the mean is unsound if they are the majority.", "By our own rule, a cell is partly crystallised if its cations' strongest Bragg peak is over half a perfect crystal's. Glassy ones have 0.15 to 0.4 of it, and some lie between.", "The hybrid's gaps of these glasses can miss those of real films by about 2 eV either way. Silica's is 9.9 eV against a measured 8.9 (Afanas'ev and Stesmans, 2000).", "The quick quench leaves defects in some films, such as molecules of water, or silicon with under four anions."], "this_stack": {"electron_barrier_ev": null, "hole_barrier_ev": null, "r2scan_gap_at_one_k_point_ev": 0.126}, "mean_of_all_stacks": {"electron_barrier_ev": null, "hole_barrier_ev": null, "percent_with_a_gap": 25.0}, "partly_crystallised": false, "strongest_bragg_peak_of_the_cations": 0.337, "closest_pair_across_without_hydrogen": {"atoms": "S–O", "angstrom": 2.91}, "hydrogens_on_no_anion": 0, "oxygens_with_two_or_more_hydrogens": 0, "quench_ps": 15.0, "structure_from_learned_potential": {"lattice_angstrom": [[10.97, 0.0, 0.0], [-5.485, 9.5, 0.0], [0.0, 0.0, 26.897]], "sites_fractional": [["W", 0.1944, 0.6842, 0.0551], ["S", 0.862, 0.3536, 0.9977], ["S", 0.8615, 0.3496, 0.1132], ["W", 0.3612, 0.0182, 0.0543], ["S", 0.0264, 0.6835, 0.9984], ["S", 0.0285, 0.6851, 0.114], ["W", 0.1962, 0.1851, 0.0535], ["S", 0.8623, 0.8509, 0.9963], ["S", 0.8604, 0.8532, 0.1124], ["W", 0.3612, 0.5184, 0.0545], ["S", 0.0282, 0.1854, 0.9954], ["S", 0.0291, 0.1855, 0.1092], ["W", 0.5283, 0.8517, 0.0539], ["S", 0.1953, 0.5195, 0.9961], ["S", 0.1951, 0.5179, 0.1129], ["W", 0.528, 0.3518, 0.0547], ["S", 0.1929, 0.0145, 0.9969], ["S", 0.1954, 0.02, 0.1122], ["W", 0.6946, 0.6848, 0.0545], ["S", 0.3636, 0.3539, 0.9967], ["S", 0.3601, 0.3505, 0.1125], ["W", 0.8603, 0.0177, 0.0534], ["S", 0.5282, 0.6848, 0.9961], ["S", 0.5279, 0.6855, 0.1121], ["W", 0.6947, 0.1847, 0.0545], ["S", 0.3601, 0.8511, 0.9962], ["S", 0.3625, 0.8528, 0.112], ["W", 0.8607, 0.5178, 0.0562], ["S", 0.5276, 0.185, 0.9962], ["S", 0.5286, 0.1851, 0.1118], ["W", 0.0273, 0.8508, 0.0557], ["S", 0.6956, 0.5177, 0.9968], ["S", 0.6929, 0.5182, 0.1133], ["W", 0.0292, 0.3536, 0.054], ["S", 0.694, 0.0188, 0.9957], ["S", 0.6948, 0.0181, 0.112], ["O", 0.5623, 0.4712, 0.5926], ["O", 0.3048, 0.5462, 0.3866], ["Sr", 0.7735, 0.9523, 0.6329], ["O", 0.0501, 0.8701, 0.5322], ["O", 0.4843, 0.4435, 0.3428], ["O", 0.0273, 0.73, 0.7233], ["Sr", 0.094, 0.5559, 0.3435], ["Sr", 0.3264, 0.7283, 0.6611], ["O", 0.408, 0.0808, 0.2233], ["Sr", 0.8291, 0.867, 0.3439], ["O", 0.9039, 0.0298, 0.4235], ["O", 0.4563, 0.9556, 0.7031], ["Sr", 0.5472, 0.5981, 0.6615], ["O", 0.5319, 0.7631, 0.6157], ["O", 0.8182, 0.7508, 0.6443], ["Sr", 0.6838, 0.8542, 0.4593], ["O", 0.6125, 0.4384, 0.4291], ["O", 0.8704, 0.4246, 0.4048], ["Sr", 0.2577, 0.9189, 0.7555], ["O", 0.8015, 0.9483, 0.5398], ["Sr", 0.2412, 0.6404, 0.861], ["Sr", 0.7608, 0.196, 0.7062], ["O", 0.3173, 0.7913, 0.3157], ["O", 0.8136, 0.7441, 0.8464], ["Sr", 0.3881, 0.8223, 0.4101], ["O", 0.2452, 0.1687, 0.905], ["Sr", 0.5506, 0.2969, 0.7705], ["O", 0.4835, 0.8253, 0.8518], ["O", 0.0151, 0.3193, 0.3336], ["Sr", 0.3196, 0.9562, 0.5188], ["Sr", 0.8126, 0.1687, 0.3794], ["O", 0.7222, 0.3705, 0.2745], ["Hf", 0.4725, 0.5228, 0.4113], ["O", 0.3128, 0.2887, 0.7581], ["Sr", 0.875, 0.622, 0.2383], ["Sr", 0.4711, 0.6454, 0.3003], ["O", 0.242, 0.7914, 0.594], ["Hf", 0.4577, 0.0926, 0.6515], ["Sr", 0.2373, 0.7648, 0.2286], ["Sr", 0.0825, 0.8938, 0.6247], ["Sr", 0.0233, 0.7498, 0.4481], ["O", 0.0054, 0.4897, 0.8295], ["O", 0.3946, 0.1373, 0.5863], ["O", 0.232, 0.6785, 0.767], ["Sr", 0.684, 0.0859, 0.5325], ["O", 0.2893, 0.1402, 0.3122], ["Sr", 0.7552, 0.9018, 0.2247], ["O", 0.56, 0.072, 0.3778], ["O", 0.075, 0.8536, 0.2463], ["Sr", 0.8246, 0.5274, 0.8635], ["O", 0.5835, 0.2837, 0.68], ["Sr", 0.1747, 0.9007, 0.3339], ["Sr", 0.3021, 0.2783, 0.6247], ["O", 0.0004, 0.3788, 0.7302], ["O", 0.1792, 0.6479, 0.4789], ["O", 0.8147, 0.001, 0.7292], ["Sr", 0.3895, 0.6779, 0.5403], ["O", 0.7535, 0.2556, 0.8891], ["O", 0.2499, 0.9433, 0.426], ["Sr", 0.6774, 0.3381, 0.5823], ["Sr", 0.5152, 0.0609, 0.8676], ["Sr", 0.8979, 0.2335, 0.8224], ["Sr", 0.429, 0.1824, 0.4021], ["O", 0.7522, 0.0207, 0.2969], ["Sr", 0.9033, 0.2977, 0.2575], ["O", 0.0636, 0.1239, 0.82], ["Sr", 0.5335, 0.0174, 0.2928], ["Sr", 0.1823, 0.0877, 0.2293], ["O", 0.3419, 0.1016, 0.8213], ["O", 0.2669, 0.0569, 0.6821], ["O", 0.0489, 0.5502, 0.2539], ["Sr", 0.1233, 0.4136, 0.4613], ["O", 0.5225, 0.6073, 0.4842], ["Sr", 0.2997, 0.4962, 0.7519], ["O", 0.307, 0.3227, 0.4352], ["O", 0.04, 0.1263, 0.6358], ["O", 0.5488, 0.3992, 0.8567], ["Sr", 0.8191, 0.7638, 0.7577], ["O", 0.2984, 0.4439, 0.8436], ["Sr", 0.8103, 0.5437, 0.6747], ["O", 0.2861, 0.4807, 0.6617], ["Sr", 0.0306, 0.0747, 0.5069], ["O", 0.9477, 0.7295, 0.3629], ["O", 0.1045, 0.762, 0.8845], ["O", 0.4993, 0.8903, 0.4924], ["Hf", 0.2706, 0.2463, 0.831], ["O", 0.5762, 0.23, 0.4959], ["O", 0.2047, 0.3509, 0.5442], ["Hf", 0.0163, 0.5525, 0.7602], ["O", 0.9135, 0.4621, 0.621], ["Sr", 0.024, 0.9345, 0.8814], ["Sr", 0.0341, 0.6114, 0.5507], ["O", 0.604, 0.7244, 0.3829], ["Sr", 0.7431, 0.7006, 0.5543], ["O", 0.5629, 0.656, 0.7564], ["O", 0.6581, 0.1436, 0.7901], ["O", 0.819, 0.559, 0.5089], ["O", 0.6479, 0.1133, 0.621], ["Sr", 0.4902, 0.3293, 0.2651], ["Sr", 0.5745, 0.8906, 0.7671], ["O", 0.713, 0.6982, 0.2704], ["Sr", 0.4346, 0.3642, 0.5135], ["O", 0.4925, 0.8086, 0.2242], ["Sr", 0.7388, 0.5072, 0.3504], ["O", 0.3114, 0.4055, 0.254], ["Hf", 0.7551, 0.3918, 0.4661], ["O", 0.8038, 0.502, 0.7666], ["Sr", 0.2129, 0.2959, 0.345], ["Sr", 0.5571, 0.6387, 0.8519], ["Sr", 0.0605, 0.3536, 0.6174], ["O", 0.9794, 0.1313, 0.2186], ["Sr", 0.0744, 0.1244, 0.7234], ["O", 0.8739, 0.3248, 0.5061], ["H", 0.4845, 0.7714, 0.1912], ["H", 0.0063, 0.1677, 0.1854], ["H", 0.4542, 0.0874, 0.1923], ["H", 0.2486, 0.4171, 0.2323], ["H", 0.5148, 0.3483, 0.8875], ["H", 0.1217, 0.7658, 0.9197], ["H", 0.232, 0.2254, 0.9291], ["H", 0.7813, 0.2619, 0.9233]]}, "structure_after_r2scan": {"lattice_angstrom": [[10.97, 0.0, 0.0], [-5.485, 9.5, 0.0], [0.0, 0.0, 26.897]], "sites_fractional": [["W", 0.2484, 0.7114, 0.0552], ["S", 0.9149, 0.379, 0.9964], ["S", 0.9143, 0.3764, 0.1137], ["W", 0.4136, 0.0435, 0.055], ["S", 0.0796, 0.7092, 0.9982], ["S", 0.081, 0.7112, 0.1139], ["W", 0.2494, 0.2111, 0.0536], ["S", 0.9162, 0.8783, 0.9958], ["S", 0.9139, 0.8782, 0.1129], ["W", 0.415, 0.5443, 0.0541], ["S", 0.0809, 0.2129, 0.9966], ["S", 0.0832, 0.2122, 0.111], ["W", 0.581, 0.8776, 0.0539], ["S", 0.2482, 0.5459, 0.996], ["S", 0.2491, 0.5447, 0.1133], ["W", 0.5808, 0.3783, 0.0545], ["S", 0.2479, 0.0429, 0.9963], ["S", 0.2476, 0.0448, 0.113], ["W", 0.7488, 0.7112, 0.0539], ["S", 0.4152, 0.3781, 0.9954], ["S", 0.4143, 0.3776, 0.1128], ["W", 0.914, 0.0442, 0.054], ["S", 0.5815, 0.7109, 0.9955], ["S", 0.5824, 0.7112, 0.1119], ["W", 0.7484, 0.2111, 0.0544], ["S", 0.4136, 0.8776, 0.996], ["S", 0.4158, 0.8785, 0.1131], ["W", 0.9137, 0.5431, 0.0556], ["S", 0.5795, 0.2103, 0.9968], ["S", 0.5822, 0.2119, 0.1124], ["W", 0.0814, 0.878, 0.0551], ["S", 0.7487, 0.5437, 0.9961], ["S", 0.747, 0.5449, 0.1132], ["W", 0.0815, 0.3799, 0.0546], ["S", 0.7475, 0.0445, 0.9956], ["S", 0.7475, 0.0437, 0.1124], ["O", 0.5528, 0.4698, 0.5975], ["O", 0.3033, 0.5546, 0.3911], ["Sr", 0.7458, 0.9484, 0.6307], ["O", 0.0301, 0.8559, 0.5279], ["O", 0.4707, 0.4356, 0.3468], ["O", 0.9764, 0.6933, 0.733], ["Sr", 0.0909, 0.5598, 0.3442], ["Sr", 0.2915, 0.7034, 0.6623], ["O", 0.4153, 0.1051, 0.2198], ["Sr", 0.822, 0.8678, 0.3433], ["O", 0.8928, 0.0133, 0.4199], ["O", 0.4192, 0.9296, 0.7016], ["Sr", 0.5344, 0.6041, 0.6612], ["O", 0.5028, 0.7563, 0.6158], ["O", 0.8033, 0.7543, 0.646], ["Sr", 0.6725, 0.846, 0.4594], ["O", 0.6068, 0.4346, 0.4327], ["O", 0.8843, 0.4665, 0.4121], ["Sr", 0.213, 0.8894, 0.7505], ["O", 0.7911, 0.9386, 0.5389], ["Sr", 0.2196, 0.6228, 0.8583], ["Sr", 0.7286, 0.1977, 0.7037], ["O", 0.3226, 0.8018, 0.3142], ["O", 0.8008, 0.7179, 0.8423], ["Sr", 0.3864, 0.8294, 0.408], ["O", 0.2119, 0.1609, 0.9045], ["Sr", 0.4963, 0.2392, 0.7622], ["O", 0.4641, 0.799, 0.8499], ["O", 0.0056, 0.3191, 0.3407], ["Sr", 0.3066, 0.9545, 0.5158], ["Sr", 0.8109, 0.1756, 0.3908], ["O", 0.7076, 0.3473, 0.2844], ["Hf", 0.4647, 0.5163, 0.4161], ["O", 0.2884, 0.2756, 0.7548], ["Sr", 0.886, 0.636, 0.2539], ["Sr", 0.4657, 0.6478, 0.3051], ["O", 0.2599, 0.8458, 0.6038], ["Hf", 0.4069, 0.0379, 0.6412], ["Sr", 0.2428, 0.7616, 0.2286], ["Sr", 0.0593, 0.9299, 0.618], ["Sr", 0.0091, 0.7322, 0.4457], ["O", 0.9759, 0.4823, 0.832], ["O", 0.3553, 0.1357, 0.5837], ["O", 0.2035, 0.6547, 0.763], ["Sr", 0.6671, 0.075, 0.5303], ["O", 0.2853, 0.1443, 0.3101], ["Sr", 0.7362, 0.8932, 0.2243], ["O", 0.5594, 0.08, 0.3822], ["O", 0.0871, 0.858, 0.241], ["Sr", 0.7622, 0.4768, 0.8493], ["O", 0.5375, 0.2508, 0.6738], ["Sr", 0.1762, 0.9068, 0.3326], ["Sr", 0.3228, 0.2732, 0.6491], ["O", 0.9832, 0.3425, 0.7388], ["O", 0.1655, 0.6612, 0.4902], ["O", 0.7821, 0.996, 0.7257], ["Sr", 0.3755, 0.6686, 0.538], ["O", 0.7109, 0.2332, 0.8903], ["O", 0.2358, 0.9332, 0.423], ["Sr", 0.6507, 0.3226, 0.5871], ["Sr", 0.4641, 0.0208, 0.8656], ["Sr", 0.8576, 0.209, 0.8218], ["Sr", 0.4215, 0.1838, 0.4073], ["O", 0.7342, 0.0131, 0.2953], ["Sr", 0.8969, 0.2882, 0.2633], ["O", 0.0327, 0.1095, 0.8168], ["Sr", 0.5388, 0.0521, 0.2963], ["Sr", 0.1816, 0.0939, 0.2284], ["O", 0.2851, 0.0647, 0.8194], ["O", 0.24, 0.0354, 0.6814], ["O", 0.0511, 0.5443, 0.254], ["Sr", 0.1081, 0.4296, 0.4618], ["O", 0.5196, 0.6025, 0.4875], ["Sr", 0.2904, 0.4917, 0.7528], ["O", 0.2973, 0.3165, 0.4379], ["O", 0.0238, 0.1252, 0.634], ["O", 0.4952, 0.358, 0.8481], ["Sr", 0.8089, 0.7872, 0.7531], ["O", 0.2736, 0.4283, 0.8425], ["Sr", 0.7851, 0.5357, 0.676], ["O", 0.2694, 0.4676, 0.6641], ["Sr", 0.0141, 0.0655, 0.4987], ["O", 0.9452, 0.7208, 0.3479], ["O", 0.1755, 0.8118, 0.8886], ["O", 0.4862, 0.8827, 0.4895], ["Hf", 0.2419, 0.231, 0.8273], ["O", 0.561, 0.2226, 0.4992], ["O", 0.1997, 0.3934, 0.5384], ["Hf", 0.9874, 0.5205, 0.7605], ["O", 0.9052, 0.4542, 0.6268], ["Sr", 0.0305, 0.9167, 0.8688], ["Sr", 0.0316, 0.6407, 0.5618], ["O", 0.607, 0.7111, 0.3848], ["Sr", 0.7276, 0.6861, 0.5536], ["O", 0.5531, 0.6514, 0.7553], ["O", 0.6141, 0.1111, 0.7923], ["O", 0.8088, 0.5302, 0.5202], ["O", 0.6124, 0.0906, 0.6172], ["Sr", 0.4886, 0.3446, 0.2673], ["Sr", 0.5449, 0.878, 0.7636], ["O", 0.6996, 0.6918, 0.2699], ["Sr", 0.401, 0.3522, 0.5237], ["O", 0.4759, 0.7712, 0.2182], ["Sr", 0.7272, 0.5032, 0.3551], ["O", 0.2997, 0.4045, 0.2554], ["Hf", 0.7439, 0.384, 0.4697], ["O", 0.7668, 0.4212, 0.7579], ["Sr", 0.2061, 0.294, 0.3484], ["Sr", 0.5423, 0.6254, 0.8472], ["Sr", 0.0601, 0.3473, 0.6107], ["O", 0.9632, 0.12, 0.2164], ["Sr", 0.0354, 0.1502, 0.7227], ["O", 0.8504, 0.2781, 0.4885], ["H", 0.4581, 0.6948, 0.1961], ["H", 0.0004, 0.1747, 0.1866], ["H", 0.4745, 0.1192, 0.1915], ["H", 0.2388, 0.4282, 0.2372], ["H", 0.4708, 0.3097, 0.8797], ["H", 0.171, 0.7996, 0.9243], ["H", 0.1936, 0.2276, 0.9212], ["H", 0.7512, 0.2494, 0.9231]]}, "definitions": "The barrier for holes is the channel's valence edge less the insulator's, and that for electrons is the insulator's conduction edge less the channel's. By our own rule, the glass's valence edge passes over one filled level for every 20 anions, which in oxides usually puts it 0.2 to 0.7 eV under the highest, and with nitrogen can put it further. Its conduction edge passes over up to as many empty levels that are spread over fewer than ten atoms.", "notes_on_the_results": {"why_null": "Most of this design's stacks have no gap, so charge can cross their interfaces and pin the line-up. The mean barriers are left null, as are those of each stack with no gap."}, "run_times": ["r²SCAN and HSE06 on the channel in our DFT code, 2 runs (3 to 12 atoms): 22 to 28 s each on 16 vCPUs (AMD EPYC, Intel Xeon).", "melt, quench and vibrations of the glass with PET-MAD, 6 runs (101 atoms): 1,676 to 2,300 s each on 4 vCPUs (AMD EPYC).", "r²SCAN relaxation of the glass in our DFT code, 6 runs (101 atoms): 177 to 841 s each on 16 vCPUs (AMD EPYC, Intel Xeon).", "levels of the glass in our DFT code, once with HSE06 and twice with dielectric-dependent PBE0, 6 runs (101 atoms): 343 to 784 s each on 16 vCPUs (AMD EPYC).", "melt and quench of the film with PET-MAD, 16 runs (121 atoms): 1,746 to 2,391 s each on 4 vCPUs (AMD EPYC).", "relaxation of the sheet on the film with PET-MAD and D3, 16 runs (157 atoms): 181 to 822 s each on 4 vCPUs (AMD EPYC, Intel Xeon).", "r²SCAN+rVV10 relaxation of the stack in our DFT code, 16 runs (157 atoms): 100 to 412 s each on 16 vCPUs (AMD EPYC, Intel Xeon)."]}